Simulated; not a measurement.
{"formula": "CdSb", "space_group": "Pbca", "property": "the elastic constants, and the bulk, shear and Young's moduli", "method": {"name": "small strains, starting from the crystal as relaxed in PBE+D3", "program": "our DFT code", "run_in": "PBE+D3", "as_run": ["Our DFT code strained the relaxed crystal, in PBE+D3."], "in_general": "The cell is strained slightly along each independent direction, its atoms are relaxed, and the elastic constants are read from the stresses, in the ground state's own method and magnetic order. The moduli are Hill's means for a dense polycrystal at 0 K. They say how a perfect crystal gives at first, and nothing of when it yields or breaks. Our DFT code, VASP or ABINIT gives the forces and stresses, and our own scripts fit the constants to them. Outside our DFT code they also relax the atoms, and they correct VASP's stress for its cutoff."}, "notes": ["Our DFT code strained the relaxed crystal, in PBE+D3."], "values": {"bulk_modulus_in_GPa": 47, "shear_modulus_in_GPa": 18, "Young's_modulus_in_GPa": 49}, "structure": {"cell": {"a": 6.471, "b": 8.291, "c": 8.545}, "sites": [["Cd", "8c", 0.0492, 0.1239, 0.1333], ["Sb", "8c", 0.1409, 0.5736, 0.8948]], "relaxed_in": "PBE+D3", "starting_structure": "a measured one from the Crystallography Open Database"}, "notes_on_the_results": {"notes": ["Elastic constants in GPa (atoms relaxed under strains of about 1%, x along a and y in the plane of a and b): C₁₁ = 67.0, C₁₂ = 36.3, C₁₃ = 30.2, C₂₂ = 78.8, C₂₃ = 35.4, C₃₃ = 71.5, C₄₄ = 11.5, C₅₅ = 24.7, C₆₆ = 19.8.", "A polycrystal, by Hill's mean: bulk modulus 46.5 GPa, shear modulus 18.3 GPa, Young's modulus 48.5 GPa, Poisson's ratio 0.33."]}, "run_times": {"this_calculation": ["Our DFT code, PBE+D3 relaxation in a fixed cell for the elastic constants, 7 runs (16 atoms, 704 k-points): from 60 s (3 steps) to 3.9 min (5 steps) on 16 vCPUs, summing to 19 min.", "Our DFT code, PBE+D3 single point for the elastic constants (16 atoms, 704 k-points): 23 s on 16 vCPUs (AMD EPYC).", "Together these used 5.1 vCPU-hours."]}}